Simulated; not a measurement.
{"formula": "Sc6Pd7Al16", "space_group": "Fm-3m", "property": "relaxed structure and formation energy", "method": {"name": "r²SCAN", "program": "dft", "known_error": "On alloys and other crystals with few anions or none in our tests, it missed measured formation enthalpies by 0.05 eV per atom and volumes by 1.5% on average. Its competing phases and elements may have used one too. Put on one zero, their energies agreed within 0.13 meV per atom in nine of ten, but about one magnetic run in fifty ended in another state."}, "notes": ["A learned potential took the relaxation's first steps, and DFT finished it. No distortion of lower symmetry was looked for, except any that an order of spins or orbitals brings, so the crystal may be unstable against one.", "The hull is built from a list of measured and predicted phases of these elements, in the same method. Most of those were relaxed by a learned potential and then loosely by DFT, which in a few left the potential's cell as it was.", "In our tests the cohesive energies of 22 transition metals missed by 0.4 eV per atom on average, and a compound carries its elements' errors in proportion.", "The states at the Fermi level are averaged over about 0.1 eV.", "A label such as Pd1 counts that element's sites, in the structure's order.", "The formation energy is relative to hcp Sc (ferromagnetic in r²SCAN, unlike the real metal; the moments lower it by about 40 meV per atom), fcc Pd (ferromagnetic in r²SCAN, unlike the real metal; the moments lower it by about 10 meV per atom) and fcc Al.", "Our list of phases has no other structure of this formula, so none was compared."], "caution": "Some of these results are doubtful; see the notes after them.", "values": {"formation_energy_eV_per_atom": -0.766, "energy_above_hull_meV_per_atom": 6, "cohesive_energy_eV_per_atom": 4.57, "band_gap_eV": 0.0, "states_at_fermi_level_per_eV_per_atom": 0.49, "unenhanced_sommerfeld_coefficient_mJ_per_K2_per_mol_of_atoms": 1.15, "density_g_per_cm3": 5.03, "volume_Å3_per_atom": 16.47, "magnetic_order": "ferromagnetic", "kind_of_order_is_decided_in_this_method": false, "net_moment_μB_per_formula_unit": 3.38, "dimensions_of_bonding": 3, "is_polar": false, "nearest_neighbours_Å": {"Pd–Al": 2.53, "Sc–Al": 2.95}, "neighbours": {"Sc": "8 Al (4 at 2.95 and 4 at 3.14 Å), 4 Pd at 3.18 Å and 4 Sc at 3.37 Å", "Pd1": "8 Al at 2.58 Å [cube]", "Pd2": "8 Al (4 at 2.53 and 4 at 2.72 Å) and 4 Sc at 3.18 Å [icosahedron]", "Al1": "4 Pd (1 at 2.58 and 3 at 2.72 Å), 6 Al (3 at 2.76 and 3 at 2.98 Å) and 3 Sc at 3.14 Å", "Al2": "3 Pd at 2.53 Å, 6 Al (3 at 2.76 and 3 at 2.90 Å) and 3 Sc at 2.95 Å [icosahedron]"}, "lowest_mixture_of_other_formulas": [{"formula": "ScPdAl2", "space_group": "Cmcm", "share_of_atoms": 0.67, "formation_energy_eV_per_atom": -0.809, "structure_is_by_analogy": true}, {"formula": "Sc4Pd9Al24", "space_group": "P-1", "share_of_atoms": 0.304, "formation_energy_eV_per_atom": -0.713, "structure_is_by_analogy": true}, {"formula": "ScAl3", "space_group": "Pm-3m", "share_of_atoms": 0.026, "formation_energy_eV_per_atom": -0.481, "structure_is_from": "the Materials Project"}], "energy_above_that_mixture_meV_per_atom": 6}, "structure": {"cell": {"a": 12.408}, "sites": [["Sc", "24e", 0.308, 0, 0], ["Pd", "4a", 0, 0, 0], ["Pd", "24d", 0, 0.25, 0.25], ["Al", "32f", 0.1202, 0.1202, 0.1202], ["Al", "32f", 0.3327, 0.3327, 0.3327]], "relaxed_in": "r²SCAN", "before_relaxation": {"source": "a calculated one from the Materials Project", "space_group": "Fm-3m", "cell": {"a": 12.412}, "sites": [["Sc", "24e", 0.308, 0, 0], ["Pd", "4a", 0, 0, 0], ["Pd", "24d", 0, 0.25, 0.25], ["Al", "32f", 0.1204, 0.1204, 0.1204], ["Al", "32f", 0.3337, 0.3337, 0.3337]]}}, "notes_on_the_results": {"notes": ["Another state ties with parallel spins, which are shown by convention.", "The relaxed crystal is itself among the listed phases, one from the Materials Project, and the Materials Project or the COD lists a sample in its space group.", "The magnetic order is undecided, since the lowest states are too close to rank with confidence. DFT often gives a metal weak moments that the real one lacks, so this one's may not be real."]}, "run_times": {"relaxation_and_ground_state": ["The learned potential PET-MAD, first guess at the structure, which DFT may not use (29 atoms): 10 s on 4 vCPUs (Intel Xeon).", "r²SCAN single point, 3 runs (29 atoms): from 11 s (4×4×4 k-mesh, light settings) to 22 s (4×4×4 k-mesh, spin-polarised, light settings) on 4 vCPUs (AMD EPYC), summing to 52 s.", "r²SCAN single point, 12 runs (spin-polarised): from 13 s (29 atoms, 4×4×4 k-mesh, light settings) to 71 s (58 atoms, 108 k-points) on 16 vCPUs (AMD EPYC), summing to 7.1 min.", "r²SCAN relaxation (29 atoms, 5×5×5 k-mesh, spin-polarised, 4 steps): 19 s on 16 vCPUs (AMD EPYC).", "r²SCAN single point with band energies (29 atoms, 6×6×6 k-mesh, bands at 32 k-points, spin-polarised): 28 s on 16 vCPUs (AMD EPYC).", "Together these used 2.2 vCPU-hours."]}}